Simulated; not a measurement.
{"formula": "YCuSnSe2S", "space_group": "Cmcm", "property": "Seebeck coefficient against doping and temperature", "of": {"carriers": "holes"}, "method": {"name": "Boltzmann equation at a constant relaxation time, on HSE06's bands with spin–orbit coupling, as our own script fitted them to its levels and r²SCAN's", "program": "The DFT code and BoltzTraP2 26.3.1", "known_error": "In our only tests with gaps over 1 eV in r²SCAN, on three oxides and TiCoSb, whose gaps reach 2.2 eV, it fell short of all 14 measured coefficients, typically by a third. Our checks add no k-points between the lines that a note describes, so a value can occasionally be off by several times what they show, above all where many bands cross near an edge, as in a supercell."}, "notes": ["Each mass is that of one parabolic band with as many holes and the same conductivity or Seebeck coefficient.", "The values without an axis are for grains of all orientations side by side.", "While one sign of carrier conducts, the coefficient depends on how the relaxation time changes with energy, and not on its length. The second set of values has scattering in proportion to the density of states, which in doped crystals missed measurements by more, nearly always falling short, and sometimes had the wrong sign.", "Doping only moves the Fermi level in the static crystal's bands, which is crude at 10²¹ per cm³. Phonon drag and polarons are left out, and whether the crystal can be so doped or so heated isn't calculated.", "The remaining notes are on the crystal's structure and ground state.", "r²SCAN puts Cu's and Ag's filled d levels too high, so such a compound's gap is typically 0.6 to 1.1 eV too narrow, and can close."], "caution": "Some of these results are doubtful; see the notes after them.", "structure": {"cell": {"a": 3.982, "b": 13.291, "c": 10.252}, "sites": [["Y", "4a", 0, 0, 0], ["Cu", "4c", 0, 0.4762, 0.25], ["Sn", "4c", 0, 0.7471, 0.25], ["Se", "8f", 0, 0.3556, 0.0689], ["S", "4c", 0, 0.0743, 0.25]], "relaxed_in": "r²SCAN", "starting_structure": "a calculated one from the Open Quantum Materials Database"}, "values": {"net_doping_per_cm3": [1e+18, 1e+19, 1e+20, 1e+21], "seebeck_coefficient_microvolt_per_K": {"300 K": [470, 281, 153, 93], "600 K": [659, 463, 283, 133], "900 K": [734, 536, 343, 161]}, "seebeck_coefficient_with_scattering_by_density_of_states_microvolt_per_K": {"300 K": [377, 184, 25, 99], "600 K": [518, 322, 148, 104], "900 K": [616, 418, 234, 114]}, "seebeck_coefficient_by_axis_microvolt_per_K": {"a": {"300 K": [479, 292, 176, 100], "600 K": [686, 490, 308, 143], "900 K": [754, 556, 360, 170]}, "b": {"300 K": [466, 277, 143, 96], "600 K": [647, 451, 272, 128], "900 K": [721, 523, 330, 149]}, "c": {"300 K": [462, 273, 137, 49], "600 K": [620, 424, 243, 111], "900 K": [709, 512, 321, 167]}}, "conductivity_over_relaxation_time_1e18_per_ohm_m_s": {"300 K": [0.035, 0.34, 2.5, 18], "600 K": [0.023, 0.23, 2.1, 19], "900 K": [0.02, 0.2, 2.0, 19]}, "conductivity_over_relaxation_time_by_axis_1e18_per_ohm_m_s": {"a": {"300 K": [0.035, 0.33, 2.6, 25], "600 K": [0.027, 0.27, 2.6, 27], "900 K": [0.027, 0.27, 2.7, 28]}, "b": {"300 K": [0.056, 0.53, 3.8, 24], "600 K": [0.033, 0.33, 3.0, 26], "900 K": [0.028, 0.28, 2.7, 25]}, "c": {"300 K": [0.015, 0.15, 1.1, 4.8], "600 K": [0.0082, 0.081, 0.72, 4.8], "900 K": [0.0063, 0.062, 0.6, 5.0]}}, "undoped_seebeck_coefficient_microvolt_per_K": {"900 K": -300}, "undoped_seebeck_coefficient_with_scattering_by_density_of_states_microvolt_per_K": {"900 K": 287}, "undoped_seebeck_coefficient_by_axis_microvolt_per_K": {"a": {"900 K": -383}, "b": {"900 K": -132}, "c": {"900 K": -522}}, "undoped_conductivity_over_relaxation_time_1e18_per_ohm_m_s": {"900 K": 6.5e-05}, "undoped_conductivity_over_relaxation_time_by_axis_1e18_per_ohm_m_s": {"a": {"900 K": 9.3e-05}, "b": {"900 K": 7.7e-05}, "c": {"900 K": 2.4e-05}}, "undoped_carriers_of_each_sign_per_cm3": {"900 K": 1200000000000000.0}, "fermi_level_below_the_valence_band_top_eV": {"300 K": [-0.07, -0.01, 0.07, 0.19], "600 K": [-0.24, -0.12, 0.01, 0.18], "900 K": [-0.43, -0.25, -0.06, 0.16]}, "conductivity_mass_in_electron_masses": {"300 K": [0.8, 0.84, 1.1, 1.6], "600 K": [1.2, 1.2, 1.3, 1.5], "900 K": [1.4, 1.4, 1.4, 1.5]}, "seebeck_mass_in_electron_masses": {"300 K": [0.83, 0.88, 1.4, 3.3], "600 K": [1.8, 1.8, 2.1, 2.6], "900 K": [2.1, 2.2, 2.2, 2.3]}, "highest_power_factor_over_relaxation_time_1e10_W_per_m_K2_s": {"300 K": 16, "600 K": 34, "900 K": 50}, "doping_at_that_power_factor_per_cm3": {"300 K": 1e+21, "600 K": 9e+20, "900 K": 1e+21}, "seebeck_coefficient_at_that_power_factor_microvolt_per_K": {"300 K": 93, "600 K": 142, "900 K": 161}, "with_a_coefficient_of_at_least_100_microvolt_per_K": {"highest_power_factor_over_relaxation_time_1e10_W_per_m_K2_s": {"300 K": 15}, "doping_at_that_power_factor_per_cm3": {"300 K": 9e+20}, "seebeck_coefficient_at_that_power_factor_microvolt_per_K": {"300 K": 101}}, "gap_of_these_bands_eV": 1.97}, "ground_state": {"method": "r²SCAN", "program": "dft", "energy_above_hull_meV_per_atom": 67, "magnetic_order": "none"}, "notes_on_the_results": {"notes": ["The bands are r²SCAN's, corrected by a fit to HSE06's own levels at 51 k-points. Near the edges the fit misses a point that is left out of it by about 9 meV, on average.", "The bands have a gap of 1.97 eV, against a gap of 1.43 eV in r²SCAN with spin–orbit coupling.", "Within 0.3 eV of their top, the valence bands have maxima at Γ (one valley), at a point near k = (0, 0.54, 0) (2 valleys, 0.12 eV lower) and at Γ (one valley, 0.19 eV lower). Here k is in the reciprocal axes of the conventional cell. Valleys with a barrier of under 15 meV between them count as one. Where two bands cross, the interpolation can make the crossing look like a valley.", "The sums count the calculated bands' states within 1.2 eV of the band edges, with BoltzTraP2's limit on the Fermi function's argument (fd._FD_XMAX) set to 60. For the second set, our script finds the mean squared velocity at each energy in bins of 0.005 meV, on up to eight randomly shifted k-meshes.", "BoltzTraP2 interpolated the bands from 620 k-points that symmetry leaves distinct, and misses further points near the edges by about 2 meV. The crystal's lattice planes lie up to 10.3 Å apart, so each k-point near a band edge was put on a line of 12 across the zone, at right angles to those planes. As a check, the sums were repeated with lines of half as many, and with a Fourier series that is smoother from one line to the next, each time with other random shifts. That changes the given tables of Seebeck coefficients and conductivities by 4% or less, with a coefficient's size taken as at least 86 μV/K and at most 500.", "The undoped values hang on the gap, and the coefficient above all on the assumption that electrons and holes have the same relaxation time. At 900 K the two sets disagree even in its sign, so the bands alone don't settle it. At 900 K they hold only for a perfect crystal, since a real one's defects can outnumber so few carriers. At 300 and 600 K so few carriers cross the gap that they aren't given.", "The highest power factor is sought among the dopings of 10¹⁷ to 10²¹ per cm³ that give the coefficient the carriers' own sign, and leave the Fermi level within 0.5 eV of the gap. At 300 and 900 K it is still rising at one of those limits. At 300 K its coefficient is under 100 μV/K in size, so the carriers' own conduction of heat would leave a poor thermoelectric."]}, "run_times": {"this_property": ["r²SCAN+SOC single point with band energies, 7 runs (12 atoms, 48 k-points): from 8 s (bands at 8 k-points) to 77 s (bands at 82 k-points) on 16 vCPUs, summing to 3.7 min.", "Gaussian-process model of a hybrid's correction to the bands, 4 runs: 2 s each on 4 vCPUs (AMD EPYC), summing to 8 s.", "HSE06+SOC single point with band energies, 4 runs (12 atoms, 20 k-points, light settings): from 1.8 min (bands at 9 k-points) to 2.6 min (bands at 12 k-points) on 32 vCPUs (Intel Xeon), summing to 8.5 min.", "r²SCAN+SOC single point with band energies, 4 runs (12 atoms, 48 k-points): from 34 s (bands at 80 k-points) to 54 s (bands at 79 k-points) on 16 vCPUs (Intel Xeon), summing to 3.1 min.", "BoltzTraP2, band interpolation and Boltzmann transport, 3 runs (12 atoms, 14 bands): from 17 s to 19 s (both of those: 620 irreducible k-points) on 4 vCPUs (AMD EPYC), summing to 54 s.", "BoltzTraP2, band interpolation and search for valleys (12 atoms, 14 bands, 308 irreducible k-points): 4 s on 4 vCPUs (AMD EPYC).", "Together these used 6.4 vCPU-hours."]}}